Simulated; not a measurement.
{"material": "amorphous SiO₂/largely crystalline HfO₂ with an oxide layer of 75% Sn and 25% Na", "family": "dipole layers between amorphous silica and largely crystalline hafnia", "design": {"dopant": "Na", "codopant": "Sn", "share": 75}, "added_cations_1e14_per_cm2": {"Na": 1.81, "Sn": 5.44}, "method": "Learned potentials made this structure. NEP89 quenched the two films, and PET-MAD relaxed them, and then, with every mass set to 25 u, melted the middle of the stack at 5000 K, held it at 3200 K for 4.5 ps, cooled it to 1400 K in 9 ps and then to 100 K, and relaxed it. r²SCAN at 500 eV (PAW, Γ point, dipole correction) then relaxed it for up to 12 steps, towards 0.12 eV/Å. Atoms tagged 0 stayed where the potentials put them, and those tagged 2 moved as one body. The undoped stacks' and crystalline oxides' values were calculated beforehand in the DFT code, with the same PAW files. A threshold shift is the vacuum step of a blank, which is the same stack with a layer of HfO₂, less this stack's.", "check_against_measurements": "This method missed its check: for six elements, differences between mean shifts were 0.32 V off, where 0.25 was allowed and predicting no change gives 0.44. That supports a large change's direction, and not its size. The other quantities are unchecked. No measured shift was compared for Na. No measured shift was compared for Sn.", "limits": "There is no silicon channel, gate metal or fixed charge, and the layer was put at the interface by hand. The potentials have no explicit long-range electrostatics. PET-MAD's energies favour large dipoles more than r²SCAN's do, so it probably exaggerates differences between layers. The slab's free faces can set its gap. The melt's height is fixed by an assumed volume for each oxide, which the added thickness mostly repeats.", "note": "This is one small glass. Its step scatters from glass to glass by 0.6 to 1.2 V, depending on the layer, so only the mean of many is a prediction. A state's shares are as the DFT code divides it among the atoms, and another division would give other shares.", "zero_of_the_shifts": "The blank only adds HfO₂ to HfO₂, which should shift nothing, yet its vacuum step lies 0.26 ± 0.05 V from that of the stack with no layer, for an unknown cause. So the zero of these shifts is unsure by about that much, and those from the blank were mostly more negative than the measured ones.", "threshold_shift_of_all_cells_V": {"mean": -0.454, "standard_error": 0.077, "cells": 123, "mean_from_the_stack_with_no_layer": -0.196}, "r2SCAN": {"vacuum_step_hafnia_less_silica_eV": -1.149, "slab_gap_eV": 2.949, "highest_filled_state_shares": {"Si": 0.0, "O": 0.95, "Hf": 0.04, "Sn": 0.0, "Na": 0.0}, "lowest_empty_state_shares": {"Si": 0.02, "O": 0.59, "Hf": 0.07, "Sn": 0.3, "Na": 0.02}, "threshold_shift_V": 0.297, "largest_force_left_eV_per_angstrom": 0.117, "dopants": {"Na": {"effective_coordination_number": 4.39, "oxygen_bond_angstrom": 2.391, "share_of_its_oxygens_on_Si": 0.25, "share_of_its_oxygens_on_Hf": 0.75}, "Sn": {"effective_coordination_number": 4.72, "oxygen_bond_angstrom": 2.004, "share_of_its_oxygens_on_Si": 0.23, "share_of_its_oxygens_on_Hf": 0.77}}, "Si_O_Si_bridges": 44, "oxygens_on_one_Si": 8, "O_O_bonds": 0}, "structure_from_the_learned_potentials": {"cell_angstrom": [10.5, 10.5, 29.0], "elements": "Si O Si O O O O O O Si O O O O Si Si O Si O Si O O O O Si O Si Si O O Si O O Si Si Si O O O Si O Si O O O Si Si Si Si O O O O O O O O O O O Si Si O O Si O O Si O O O O O O O Hf Hf O O Hf O O O Hf O O Hf O Hf O O Hf O Hf O O Hf Hf O O Hf O O Hf O O O O Hf Hf Hf O O O O O Hf O Hf O O O O O O O O Hf Hf O O O Hf Hf Hf O O O O O O Hf Hf O Sn O O O Na O Sn Sn O O O O O Sn O O Sn Na Sn O O", "tags": "000101000011010100011110011110011111011001010010000110010001110111100011112121111121212121212111112212112121222211122122222112111221221212221222111111111111111111111", "positions_angstrom": [[9.522, 5.212, 6.392], [1.116, 10.161, 7.602], [8.882, 2.516, 6.385], [2.329, 9.61, 11.494], [2.77, 6.05, 5.559], [0.589, 5.562, 11.614], [8.828, 3.955, 5.608], [6.67, 3.954, 8.958], [2.35, 8.626, 5.677], [1.227, 9.735, 6.013], [0.447, 2.885, 12.072], [6.986, 6.889, 12.115], [7.623, 1.512, 6.118], [4.061, 8.18, 10.073], [9.323, 7.994, 6.332], [3.345, 4.39, 9.138], [2.025, 3.406, 5.297], [4.542, 7.228, 8.842], [2.175, 1.933, 7.348], [3.149, 0.386, 10.869], [8.187, 0.906, 10.689], [0.788, 1.722, 9.608], [2.616, 1.776, 11.469], [5.944, 7.46, 8.024], [6.15, 8.318, 6.644], [4.676, 0.234, 11.3], [7.519, 5.921, 13.294], [10.294, 7.991, 9.413], [2.972, 0.332, 9.271], [8.635, 5.38, 7.759], [1.447, 2.0, 5.89], [5.725, 8.929, 12.766], [6.101, 2.398, 10.893], [7.114, 8.502, 12.024], [9.598, 5.561, 11.073], [1.425, 2.678, 10.814], [1.71, 0.561, 5.17], [4.228, 3.067, 9.325], [1.868, 0.799, 15.768], [3.375, 7.465, 6.128], [9.518, 6.581, 5.549], [7.269, 1.721, 11.761], [7.717, 8.217, 6.224], [4.26, 5.714, 9.45], [3.365, 7.484, 7.753], [2.111, 4.739, 6.273], [2.609, 8.104, 10.861], [8.258, 4.146, 8.735], [6.875, 0.624, 7.284], [3.033, 4.495, 7.569], [9.944, 7.774, 7.838], [6.519, 0.889, 12.967], [5.123, 2.547, 15.174], [5.924, 9.937, 6.736], [8.842, 2.826, 7.983], [9.791, 9.475, 9.832], [4.935, 7.755, 5.672], [0.576, 4.932, 6.772], [10.242, 9.147, 5.643], [1.353, 7.808, 9.838], [8.308, 10.108, 9.749], [5.762, 2.69, 9.361], [5.98, 1.523, 8.276], [7.284, 9.035, 10.492], [5.191, 10.452, 12.805], [9.091, 4.366, 10.108], [9.37, 6.957, 10.295], [1.67, 0.915, 8.5], [10.326, 1.927, 6.013], [8.086, 10.448, 8.129], [2.052, 4.022, 10.079], [2.782, 7.132, 12.11], [7.312, 3.915, 16.748], [6.117, 8.311, 15.815], [1.484, 4.674, 23.826], [1.853, 0.102, 17.77], [8.49, 6.119, 22.296], [8.786, 5.22, 12.506], [8.218, 6.239, 20.094], [8.02, 4.922, 18.392], [4.041, 0.12, 13.906], [3.26, 4.336, 18.801], [6.733, 2.284, 21.82], [6.718, 7.563, 19.752], [1.478, 2.231, 23.763], [5.037, 8.952, 19.514], [3.233, 3.527, 23.402], [1.571, 1.16, 20.094], [6.734, 3.534, 23.406], [9.394, 8.346, 16.356], [4.988, 9.925, 23.822], [3.144, 2.487, 19.661], [10.231, 7.526, 21.805], [10.358, 6.514, 15.832], [8.658, 3.398, 19.558], [8.098, 0.044, 15.666], [9.675, 3.41, 13.509], [5.291, 9.12, 17.41], [6.738, 10.254, 22.009], [8.49, 9.931, 23.82], [6.836, 2.186, 19.662], [3.238, 4.998, 22.01], [3.21, 1.54, 17.934], [3.289, 7.844, 19.719], [10.234, 10.253, 21.999], [6.402, 4.852, 13.693], [3.232, 2.276, 21.815], [0.945, 3.394, 19.108], [4.988, 0.868, 22.3], [10.238, 8.78, 23.388], [1.485, 0.865, 22.288], [10.226, 2.28, 21.809], [7.648, 1.45, 17.872], [9.797, 5.456, 17.605], [10.338, 0.544, 18.116], [8.486, 2.238, 23.772], [4.988, 6.116, 22.299], [8.904, 2.507, 15.033], [3.239, 8.779, 23.393], [6.748, 7.532, 21.814], [3.241, 7.525, 21.81], [3.24, 10.25, 22.002], [4.982, 4.677, 23.83], [3.435, 9.571, 16.739], [5.015, 6.369, 20.164], [1.487, 7.483, 23.758], [7.325, 9.084, 18.454], [10.134, 1.988, 19.723], [7.189, 2.11, 15.99], [8.497, 7.488, 23.771], [6.737, 5.004, 22.017], [6.655, 6.437, 18.045], [8.485, 0.872, 22.294], [1.487, 6.111, 22.292], [4.866, 5.388, 18.12], [4.98, 2.234, 23.776], [3.056, 4.576, 13.544], [4.993, 7.484, 23.769], [8.487, 4.682, 23.827], [10.236, 4.998, 22.006], [6.094, 3.937, 19.055], [6.743, 8.781, 23.398], [10.233, 3.528, 23.398], [1.488, 9.925, 23.813], [4.705, 4.377, 14.538], [5.602, 0.521, 16.65], [8.158, 2.787, 12.471], [1.547, 6.237, 16.861], [3.171, 7.349, 15.852], [1.158, 7.421, 14.494], [1.251, 5.237, 18.522], [8.676, 10.149, 17.531], [8.292, 8.986, 13.046], [8.45, 0.92, 20.232], [1.746, 6.363, 20.054], [1.991, 9.083, 18.989], [4.464, 5.327, 16.181], [1.65, 5.939, 13.222], [8.244, 6.628, 14.592], [0.184, 4.964, 14.454], [7.863, 8.648, 14.976], [1.719, 9.752, 13.869], [3.862, 0.945, 15.739], [4.947, 1.53, 20.098], [4.015, 7.244, 17.925]]}, "structure_after_r2SCAN": {"cell_angstrom": [10.5, 10.5, 29.0], "elements": "Si O Si O O O O O O Si O O O O Si Si O Si O Si O O O O Si O Si Si O O Si O O Si Si Si O O O Si O Si O O O Si Si Si Si O O O O O O O O O O O Si Si O O Si O O Si O O O O O O O Hf Hf O O Hf O O O Hf O O Hf O Hf O O Hf O Hf O O Hf Hf O O Hf O O Hf O O O O Hf Hf Hf O O O O O Hf O Hf O O O O O O O O Hf Hf O O O Hf Hf Hf O O O O O O Hf Hf O Sn O O O Na O Sn Sn O O O O O Sn O O Sn Na Sn O O", "tags": "000101000011010100011110011110011111011001010010000110010001110111100011112121111121212121212111112212112121222211122122222112111221221212221222111111111111111111111", "positions_angstrom": [[9.522, 5.212, 6.392], [1.116, 10.161, 7.602], [8.882, 2.516, 6.385], [2.403, 9.63, 11.47], [2.77, 6.05, 5.559], [0.681, 5.539, 11.534], [8.828, 3.955, 5.608], [6.67, 3.954, 8.958], [2.35, 8.626, 5.677], [1.227, 9.735, 6.013], [0.528, 2.856, 12.063], [7.094, 6.916, 12.03], [7.623, 1.512, 6.118], [4.109, 8.234, 10.028], [9.323, 7.994, 6.332], [3.367, 4.387, 9.13], [2.025, 3.406, 5.297], [4.542, 7.228, 8.842], [2.175, 1.933, 7.348], [3.227, 0.393, 10.822], [8.276, 0.956, 10.658], [0.804, 1.708, 9.619], [2.697, 1.778, 11.432], [5.944, 7.46, 8.024], [6.15, 8.318, 6.644], [4.768, 0.242, 11.196], [7.647, 5.994, 13.234], [10.334, 8.021, 9.396], [2.994, 0.338, 9.234], [8.635, 5.38, 7.759], [1.447, 2.0, 5.89], [5.801, 8.935, 12.676], [6.174, 2.422, 10.896], [7.194, 8.527, 11.938], [9.683, 5.567, 11.024], [1.485, 2.661, 10.798], [1.71, 0.561, 5.17], [4.254, 3.072, 9.334], [2.042, 0.976, 15.641], [3.375, 7.465, 6.128], [9.518, 6.581, 5.549], [7.37, 1.762, 11.743], [7.717, 8.217, 6.224], [4.258, 5.724, 9.456], [3.365, 7.484, 7.753], [2.111, 4.739, 6.273], [2.662, 8.14, 10.809], [8.258, 4.146, 8.735], [6.875, 0.624, 7.284], [3.033, 4.495, 7.569], [9.944, 7.774, 7.838], [6.624, 0.874, 12.903], [5.263, 2.652, 14.981], [5.924, 9.937, 6.736], [8.842, 2.826, 7.983], [9.847, 9.509, 9.814], [4.935, 7.755, 5.672], [0.576, 4.932, 6.772], [10.242, 9.147, 5.643], [1.398, 7.85, 9.802], [8.366, 10.149, 9.727], [5.784, 2.684, 9.37], [5.98, 1.523, 8.276], [7.328, 9.072, 10.414], [5.289, 10.464, 12.702], [9.118, 4.375, 10.089], [9.436, 6.981, 10.29], [1.67, 0.915, 8.5], [10.326, 1.927, 6.013], [8.086, 10.448, 8.129], [2.075, 4.001, 10.052], [2.892, 7.117, 11.999], [7.432, 4.053, 16.579], [6.269, 8.43, 15.632], [1.776, 4.848, 23.608], [2.097, 0.281, 17.661], [8.781, 6.293, 22.078], [8.898, 5.261, 12.467], [8.496, 6.393, 19.875], [8.272, 5.066, 18.209], [4.141, 0.175, 13.791], [3.531, 4.512, 18.598], [7.024, 2.458, 21.602], [7.0, 7.722, 19.538], [1.769, 2.405, 23.546], [5.3, 9.102, 19.313], [3.525, 3.701, 23.185], [1.863, 1.325, 19.845], [7.026, 3.708, 23.189], [9.6, 8.495, 16.19], [5.279, 10.099, 23.605], [3.432, 2.66, 19.451], [10.523, 7.7, 21.587], [10.55, 6.67, 15.69], [8.928, 3.543, 19.335], [8.274, 0.157, 15.473], [9.802, 3.481, 13.469], [5.504, 9.278, 17.239], [7.029, 10.428, 21.792], [8.782, 10.105, 23.603], [7.095, 2.339, 19.47], [3.529, 5.172, 21.793], [3.487, 1.724, 17.726], [3.545, 7.993, 19.52], [10.526, 10.427, 21.781], [6.556, 4.907, 13.63], [3.524, 2.45, 21.597], [1.235, 3.548, 18.885], [5.279, 1.042, 22.083], [10.529, 8.954, 23.171], [1.777, 1.039, 22.07], [10.518, 2.454, 21.591], [7.873, 1.583, 17.677], [10.055, 5.57, 17.421], [10.574, 0.692, 17.921], [8.777, 2.412, 23.554], [5.279, 6.29, 22.082], [9.154, 2.588, 15.033], [3.53, 8.953, 23.175], [7.039, 7.706, 21.596], [3.532, 7.699, 21.592], [3.531, 10.424, 21.784], [5.273, 4.851, 23.613], [3.63, 9.731, 16.597], [5.302, 6.532, 19.946], [1.778, 7.657, 23.54], [7.578, 9.24, 18.232], [10.403, 2.159, 19.515], [7.346, 2.246, 15.826], [8.789, 7.662, 23.553], [7.028, 5.178, 21.799], [6.928, 6.596, 17.832], [8.777, 1.046, 22.076], [1.778, 6.285, 22.074], [5.156, 5.547, 17.914], [5.272, 2.408, 23.559], [3.16, 4.618, 13.428], [5.284, 7.658, 23.551], [8.778, 4.856, 23.61], [10.528, 5.172, 21.789], [6.356, 4.105, 18.908], [7.034, 8.955, 23.181], [10.524, 3.702, 23.181], [1.78, 10.099, 23.596], [4.822, 4.473, 14.392], [5.798, 0.672, 16.464], [8.23, 2.818, 12.507], [1.778, 6.43, 16.672], [3.414, 7.528, 15.646], [1.311, 7.533, 14.322], [1.543, 5.388, 18.308], [8.92, 10.319, 17.322], [8.398, 9.032, 12.908], [8.734, 1.083, 20.021], [2.017, 6.509, 19.848], [2.236, 9.247, 18.857], [4.635, 5.477, 15.996], [1.755, 5.978, 13.121], [8.393, 6.728, 14.498], [0.32, 5.063, 14.372], [8.027, 8.757, 14.847], [1.802, 9.908, 13.792], [4.032, 1.074, 15.589], [5.222, 1.664, 19.888], [4.264, 7.394, 17.725]]}, "run_times": ["melt and quench of 2 cells with the learned potential PET-MAD, 64 runs (165 atoms): 2,116 to 9,102 s each on 4 vCPUs (AMD EPYC, Intel Xeon).", "r²SCAN relaxation, 128 runs (165 atoms): 138 to 1,027 s each on 16 vCPUs (AMD EPYC, Intel Xeon).", "HSE06 single point, 4 runs (165 atoms): 750 to 912 s each on 16 vCPUs (Intel Xeon)."]}